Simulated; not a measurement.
{"formula": "FeO", "space_group": "P2_1/m", "property": "the elastic constants, and the bulk, shear and Young's moduli", "method": {"name": "small strains, starting from the crystal as relaxed in rev-vdW-DF2", "program": "VASP 6.6.1", "run_in": "rev-vdW-DF2", "as_run": ["VASP strained the relaxed crystal, in rev-vdW-DF2."], "in_general": "The cell is strained slightly along each independent direction, its atoms are relaxed, and the elastic constants are read from the stresses, in the ground state's own method and magnetic order. The moduli are Hill's means for a dense polycrystal at 0 K. They say how a perfect crystal gives at first, and nothing of when it yields or breaks. Our DFT code, VASP or ABINIT gives the forces and stresses, and our own scripts fit the constants to them. Outside our DFT code they also relax the atoms, and they correct VASP's stress for its cutoff.", "caveats": ["The ground state's runs didn't search the filling of the open d or f shell, so a state of lower energy, perhaps with a gap, may have been missed.", "Real wüstite lacks some of its Fe. This is ideal FeO, starting from the slightly rhombohedral cell that was measured at 10 K."]}, "notes": ["VASP strained the relaxed crystal, in rev-vdW-DF2."], "structure": {"cell": {"a": 2.963, "b": 2.962, "c": 4.38, "beta": 90.39}, "sites": [["Fe", "2e", 0.2472, 0.25, 0.2176], ["O", "2e", 0.252, 0.25, 0.7241]], "relaxed_in": "rev-vdW-DF2", "starting_structure": "a measured one from the Crystallography Open Database"}, "values": {"bulk_modulus_in_GPa": null, "shear_modulus_in_GPa": null, "Young's_modulus_in_GPa": null}, "notes_on_the_results": {"notes": ["Stiffness: no result. A strained cell's calculation didn't finish."]}, "run_times": {"this_calculation": ["The learned potential PET-OMat, finite-difference Hessian to precondition DFT's relaxation, 5 runs (8 atoms): 10 to 11 s each on 4 vCPUs (AMD EPYC), summing to 51 s.", "VASP, rev-vdW-DF2 relaxation in a fixed cell for the elastic constants, 4 runs (8 atoms, 3,872 k-points, spin-polarised): from 2.6 h to 4.3 h (both of those: 5 steps) on 16 vCPUs (AMD EPYC), summing to 13 h.", "VASP, rev-vdW-DF2 relaxation in a fixed cell for the elastic constants, unfinished (8 atoms, 3,872 k-points, spin-polarised): 6.0 h on 16 vCPUs (AMD EPYC).", "Together these used 310 vCPU-hours."]}}